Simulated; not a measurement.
{"formula": "CsGaTe2", "space_group": "C2/c", "property": "band gap", "method": {"name": "HSE06, without phonons or spin–orbit coupling, but for the values that name the coupling", "program": "dft", "known_error": "In our tests on 150 semiconductors to which it gave 1 to 4 eV, HSE06 missed the measured gap by 0.3 eV on average, and was up to about 1 eV too narrow in ionic ones."}, "notes": ["HSE06's band edges were sought on its k-mesh, at points where the ground state's bands lie at or near their edges, and where its own levels pointed to a narrower gap. So a place that symmetry doesn't fix is usually taken from those bands, and is only rough.", "The change that spin–orbit coupling makes to the gap is from HSE06 made self-consistent with it.", "HSE06's band edges weren't searched for again with the coupling, so its gap with that may really be narrower.", "In our tests on 16 gaps under 4 eV, HSE06 with the coupling was 0.2 eV narrower than measured on average, and it can be 1 eV narrower in an ionic crystal.", "Coordinates of k are in the reciprocal axes of the conventional cell."], "caution": "The crystal's structure or ground state is in some doubt; see the notes after the results.", "structure": {"cell": {"a": 11.857, "b": 11.857, "c": 17.959, "beta": 99.49}, "sites": [["Cs", "8f", 0.0375, 0.1872, 0.4001], ["Cs", "8f", 0.2143, 0.4374, 0.1067], ["Ga", "8f", 0.1038, 0.1887, 0.6703], ["Ga", "8f", 0.1438, 0.4365, 0.8291], ["Te", "4e", 0, 0.4259, 0.25], ["Te", "4e", 0, 0.9485, 0.25], ["Te", "8f", 0.0433, 0.313, 0.9213], ["Te", "8f", 0.2077, 0.0622, 0.5802], ["Te", "8f", 0.2388, 0.1875, 0.2503]], "relaxed_in": "r²SCAN+rVV10", "starting_structure": "a measured one from the Crystallography Open Database"}, "values": {"band_gap_eV": 2.29, "gap_type": "direct", "valence_top_at": "near k = (0, 0, 0.2)", "conduction_bottom_at": "near k = (0, 0, 0.2)", "least_direct_gap_eV": 2.29, "band_gap_with_spin_orbit_eV": 2.09, "least_direct_gap_with_spin_orbit_eV": 2.09}, "ground_state": {"method": "r²SCAN+rVV10", "program": "dft", "energy_above_hull_meV_per_atom": 0, "band_gap_eV": 1.82, "band_gap_with_spin_orbit_eV": 1.69, "magnetic_order": "none"}, "notes_on_the_results": {"notes": ["The remaining notes are on the crystal's structure and ground state.", "Only estimates put some other structures of this formula higher, so one may still be lower. They rest partly on a stored DFT result in the DFT code's r²SCAN, shifted by a fit to the scale of the DFT code's r²SCAN+rVV10, and partly on a structure that a learned potential relaxed, and DFT didn't.", "The ground state's band edges weren't searched for again with spin–orbit coupling, so its gap with that may be too wide."]}, "run_times": {"this_property": ["HSE06 single point with band energies, 2 runs (32 atoms, 4 k-points): 25 s (bands at 1 k-point) and 42 s (bands at 4 k-points) on 32 vCPUs (AMD EPYC).", "HSE06+SOC single point with band energies (32 atoms, 4 k-points, bands at 1 k-point): 2.3 min on 32 vCPUs (AMD EPYC).", "Together these used 1.8 vCPU-hours."]}}